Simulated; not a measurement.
{"material": "amorphous Ca₄₅Ni₂₂Zr₂₀B₁₃", "family": "amorphous metals", "design": {"base": "Ca", "second": "B", "second_percent": 13, "third": "Zr", "third_percent": 20, "fourth": "Ni", "fourth_percent": 22}, "nominal_atomic_percent": {"B": 13.0, "Ca": 45.0, "Ni": 22.0, "Zr": 20.0}, "method": "One cell of this glass, which learned potentials quenched from the melt and DFT then relaxed. One cell's values scatter about the glass's. So fast a quench leaves more disorder than a real glass has, and the composition may really crystallise or unmix. VASP then calculated the cells in r²SCAN at one k-point, without spin. A cell counts as relaxed if no force is over 0.15 eV/Å. For the moduli, our DFT code relaxed the atoms of this cell further, to a tolerance of 0.01 eV/Å, in r²SCAN at one k-point, at VASP's volume and with spin treated as in VASP. Atoms moved by up to 0.25 Å, so the moduli are of a slightly different structure from the other values'. Our DFT code then relaxed the atoms again under each of six strains, at ±1%. A cell gives no moduli if an atom then moves by over 0.15 Å. One k-point is coarse for a metal, so a finer mesh could move the moduli either way. The moduli are Voigt's averages, an upper bound. Neighbours are counted within the mean of their solid-angle shells (but within 0.4 Å of the sum of their covalent radii for a pair of B or P with B, Si, P or Ge), and their means are over the atoms. The mean bond length averages each kind of bond's median. The formation energy is from the elements' crystals and molecules, whose runs had their own cutoff and k-meshes, with no correction.", "check_against_measurements": {"summary": "Against measurements on amorphous metals, this method's mean error, and its root-mean-square error in a change, were: density 3% high and 9% (31 cases); Young's modulus 9% low and 17% (58 cases, and 2 with no value). Over amorphous materials of all sorts, they were 1% high and 2% for 50 bond lengths, and 1% high and 13% for 53 coordination numbers. No formation energy or thermal conductivity was compared. Magnetisations were compared almost only for alloys rich in Fe, Co and Ni. The spins start parallel, so a dilute alloy can keep a moment here and really be no ferromagnet, as Co₄₅Y₅₅ did, with 0.12 T. Moduli for which DFT relaxed the atoms under strain, as here, weren't compared with measurements. In those that were, a learned potential proposed how the atoms shift, which relaxes them less fully, and so gives stiffer values. So this record's method is probably further below measured moduli, on average, than that comparison shows.", "properties": {"density": {"bar": "missed, with an error in a change of 9%, against a bar of 5.5% and 80% for predicting no change", "least_change_taken_as_resolved": "10%"}, "Young's modulus": {"bar": "unchecked", "least_change_taken_as_resolved": "22%"}}}, "caution": "Some of these results are doubtful; see the notes after them.", "atoms_in_the_cell": {"B": 14, "Ca": 45, "Ni": 22, "Zr": 20}, "density_g_per_cm3": 3.253, "youngs_modulus_gpa": 30.42, "mean_coordination": 11.347, "mean_bond_length_angstrom": 3.195, "formation_energy_ev_per_atom": -0.075, "bulk_modulus_gpa": 28.206, "shear_modulus_gpa": 11.52, "failures": [], "structure_from_the_learned_potential": {"cubic_cell_side_angstrom": 13.856, "positions_angstrom": {"B": [[10.322, 9.412, 10.494], [8.765, 2.122, 8.445], [12.52, 12.458, 10.653], [12.833, 2.185, 11.619], [9.455, 12.733, 11.07], [8.008, 11.9, 10.716], [12.967, 11.072, 9.571], [11.015, 12.304, 11.489], [11.86, 3.356, 10.788], [13.269, 3.812, 11.658], [11.281, 8.599, 11.716], [10.545, 11.315, 0.445], [0.555, 0.214, 13.321], [10.005, 1.282, 12.945]], "Ca": [[3.972, 4.763, 0.009], [4.716, 1.374, 11.398], [2.203, 3.005, 5.953], [0.164, 5.282, 0.039], [1.765, 9.412, 5.233], [9.091, 2.819, 4.577], [5.258, 8.1, 3.12], [10.904, 0.752, 7.053], [4.123, 6.625, 6.64], [5.272, 4.157, 3.796], [7.928, 12.139, 1.43], [11.56, 4.088, 2.352], [1.86, 6.014, 3.421], [1.849, 2.386, 2.119], [5.302, 1.205, 0.883], [10.028, 9.67, 2.514], [0.569, 6.313, 7.452], [1.572, 6.064, 10.945], [6.631, 4.572, 11.195], [10.381, 6.213, 7.565], [7.387, 8.179, 7.098], [8.854, 12.208, 5.45], [8.642, 6.439, 3.952], [2.419, 13.319, 4.843], [3.094, 8.477, 13.616], [7.823, 4.214, 0.79], [10.755, 7.043, 0.154], [12.715, 1.087, 3.855], [6.53, 0.559, 4.184], [1.564, 9.482, 8.994], [5.622, 11.208, 12.202], [13.769, 9.562, 1.704], [12.326, 3.949, 5.965], [5.415, 0.881, 7.694], [12.329, 7.319, 4.295], [13.786, 2.829, 9.186], [5.289, 10.96, 5.741], [5.305, 7.921, 10.221], [12.749, 11.521, 4.995], [7.187, 7.777, 13.638], [3.461, 12.329, 9.222], [3.716, 11.676, 1.648], [0.114, 13.218, 8.473], [3.516, 3.745, 9.277], [7.065, 4.103, 7.394]], "Ni": [[9.707, 8.812, 8.638], [2.135, 1.006, 10.255], [0.446, 11.354, 11.002], [8.659, 2.63, 12.176], [12.805, 10.576, 7.698], [8.523, 10.708, 7.695], [8.159, 1.304, 6.766], [1.348, 10.862, 13.512], [8.195, 9.825, 10.2], [10.249, 13.159, 13.213], [6.233, 13.198, 10.195], [9.769, 3.312, 7.318], [9.179, 5.279, 12.304], [7.646, 1.925, 10.029], [13.629, 0.271, 11.429], [2.637, 10.344, 11.527], [7.927, 6.074, 9.141], [12.987, 8.539, 6.655], [11.55, 9.658, 13.552], [9.66, 0.214, 3.555], [2.474, 0.549, 0.254], [11.949, 10.447, 11.198]], "Zr": [[0.705, 12.985, 1.519], [10.645, 9.446, 6.5], [2.249, 12.889, 12.162], [9.275, 7.299, 10.802], [12.806, 12.028, 13.175], [9.646, 3.943, 9.945], [8.278, 13.564, 8.848], [12.333, 1.163, 0.085], [12.245, 8.531, 9.276], [12.09, 5.818, 11.116], [10.533, 11.513, 9.183], [10.924, 3.532, 12.944], [9.368, 1.319, 1.336], [7.862, 0.226, 12.173], [11.242, 12.798, 2.047], [9.387, 10.586, 12.341], [1.382, 2.27, 12.273], [10.953, 0.871, 10.786], [13.804, 8.92, 12.146], [6.462, 11.023, 9.0]]}}, "structure_relaxed_by_dft": {"cubic_cell_side_angstrom": 13.73, "positions_angstrom": {"B": [[10.01, 9.192, 10.395], [9.208, 1.714, 8.651], [12.315, 12.311, 10.489], [12.663, 2.093, 11.518], [9.268, 12.556, 10.904], [7.881, 11.682, 10.545], [12.731, 10.935, 9.46], [10.833, 12.201, 11.335], [11.785, 3.36, 10.751], [13.142, 3.708, 11.723], [11.04, 8.397, 11.587], [10.419, 11.167, 0.609], [0.542, 0.185, 13.078], [9.782, 1.291, 12.869]], "Ca": [[3.962, 4.762, 13.672], [4.679, 1.334, 11.444], [2.372, 2.956, 5.942], [0.086, 5.197, 0.235], [1.898, 9.308, 5.286], [8.86, 2.689, 4.675], [5.328, 8.239, 2.961], [10.923, 0.507, 6.96], [4.449, 6.954, 6.963], [5.307, 4.511, 3.769], [7.737, 11.834, 1.378], [11.461, 3.669, 2.459], [1.894, 5.978, 3.465], [2.12, 2.368, 2.052], [5.377, 1.127, 1.051], [9.886, 9.543, 2.667], [0.679, 6.175, 7.376], [1.459, 5.985, 10.995], [6.571, 4.631, 10.906], [10.128, 6.201, 7.36], [7.574, 8.283, 6.073], [8.928, 12.681, 4.807], [8.702, 6.087, 3.532], [2.535, 13.067, 4.935], [2.911, 8.428, 13.672], [7.629, 4.096, 0.631], [10.622, 6.907, 0.255], [13.253, 1.084, 4.021], [5.856, 1.018, 4.575], [1.37, 9.266, 9.005], [5.545, 11.042, 12.057], [13.57, 9.582, 1.797], [12.147, 3.782, 5.972], [5.176, 1.05, 8.014], [12.216, 7.144, 4.256], [13.616, 2.715, 9.086], [5.679, 11.234, 5.669], [4.841, 7.946, 10.384], [12.798, 11.434, 4.972], [7.147, 7.757, 13.369], [3.662, 11.78, 8.955], [3.769, 11.583, 1.649], [0.348, 13.01, 8.489], [3.427, 3.873, 9.277], [7.04, 4.294, 7.378]], "Ni": [[9.242, 8.86, 8.509], [2.268, 1.045, 10.038], [0.33, 11.185, 10.922], [8.49, 2.641, 11.998], [12.727, 10.412, 7.598], [8.535, 10.966, 7.033], [7.945, 1.526, 7.058], [1.221, 10.78, 13.36], [7.876, 9.339, 10.673], [10.097, 13.027, 13.161], [6.137, 12.743, 10.0], [9.715, 3.149, 7.388], [9.046, 5.225, 12.201], [7.61, 1.878, 9.794], [13.454, 0.238, 11.236], [2.565, 10.141, 11.41], [7.215, 7.355, 8.753], [12.815, 8.296, 6.645], [11.357, 9.508, 13.49], [10.634, 0.987, 3.485], [2.525, 0.559, 0.076], [11.672, 10.282, 11.097]], "Zr": [[0.828, 12.847, 1.371], [10.591, 9.528, 6.426], [2.201, 12.691, 11.854], [9.089, 7.034, 10.533], [12.593, 11.934, 13.031], [9.707, 3.822, 9.854], [8.063, 13.26, 8.57], [12.228, 1.166, 0.154], [11.925, 8.377, 9.154], [11.935, 5.79, 11.109], [10.293, 11.294, 9.094], [10.763, 3.453, 12.864], [9.207, 1.216, 1.377], [7.734, 0.247, 11.938], [11.258, 12.711, 2.114], [9.309, 10.559, 12.286], [1.381, 2.241, 12.129], [10.693, 0.832, 10.651], [13.488, 8.773, 12.104], [6.891, 10.29, 8.759]]}}, "notes_on_the_results": {"known_limit": "A later test found that the cells of amorphous Ca₄₅Ni₂₂Zr₂₀B₁₃ have partly unmixed. On average, Ca is 83% of the atoms in a cell's richer half and 25% in the other, where a random mix would give about 54% and 36%. The means over the cells may therefore depend on their size, and needn't be a uniform film's."}, "run_times": ["tight r²SCAN relaxation in our DFT code, 6 runs (95 to 101 atoms): 66 to 203 s each on 16 vCPUs (AMD EPYC).", "r²SCAN relaxations in our DFT code at a strain of each sign, 24 runs (95 to 101 atoms): 97 to 590 s each on 16 vCPUs (AMD EPYC, Intel Xeon)."]}